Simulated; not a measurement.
{"title": "First ligand exchange, on hydroxylated monoclinic HfO₂(001), with 7.6 bridging OH per nm²: MgCp₂ binds at O–H and loses Cp as CpH", "sort": "first ligand exchange", "process": "Steps of this sort occur in a precursor's half-cycle of atomic layer deposition. These molecules and this surface are one of many combinations that were calculated for comparison, and need not be a working process.", "equation": "O–H* + MgCp₂ → O–Mg(C₅H₅)* + CpH", "notation": "A star marks what is bound to the surface. Cp is cyclopentadienyl.", "surface": "hydroxylated monoclinic HfO₂(001), with 7.6 bridging OH per nm²", "molecules": ["MgCp₂, bis(cyclopentadienyl)magnesium", "CpH, cyclopentadiene"], "series": [{"series": "on several surfaces: MgCp₂ binds at X–H and loses Cp as CpH", "what_changes": "the surface", "here": "hydroxylated monoclinic HfO₂(001), with 7.6 bridging OH per nm²"}, {"series": "on hydroxylated monoclinic HfO₂(001), with 7.6 bridging OH per nm²: MgCp₂ loses one Cp after another, the first as it arrives from the gas", "what_changes": "the number of ligands already lost", "here": 0}], "method": {"slab": "The slab was cut from the bulk crystal, with 4 trilayers, of which the lowest is held. Water was split on it, at places that were sought with the learned potential PET-MAD and ranked in r²SCAN+rVV10. Its back has the same ending, which is held too. The cell has r²SCAN+rVV10's own lattice constants. For this record DFT relaxed all but the 36 held atoms of the slab's 120 (Hf₃₂H₁₆O₇₂), in a periodic cell of 10.18 by 10.37 Å at 90° (1.06 nm²) that is 30 Å high.", "dft": "Plane-wave PAW DFT in our DFT code, with a cutoff of 540 eV (around which the plane waves fade out), the Γ point alone, Gaussian smearing of 0.01 eV and a dipole correction. Each gas is one molecule in a box, at the same cutoff. Structures were converged on r²SCAN+rVV10's own forces, to 0.03 eV/Å unless a doubt says otherwise, by our optimiser, in which a learned potential only chooses the next point. Each energy is then a single point with a search for lower electronic states, magnetic ones included. The values in HSE06-D3(BJ), rev-vdW-DF2, RPBE and ωB97M-V are such single points on r²SCAN+rVV10's structures, and not those methods' own minima or saddles. RPBE has no dispersion term, so can put a state that dispersion binds, as it does a large adsorbed molecule, far too high. The values on a finer k-mesh are single points on the same structures. VASP 6.6.1 repeated r²SCAN+rVV10's single points, with its own PAW datasets and a cutoff of 600 eV.", "search": "Paths were searched with the potential PET-MAD (PET-MAD-S 1.6, learned from r²SCAN without spin), with D3(BJ) added. From 28 choices of reacting atoms it relaxed 212 poses with the bonds half made, tried to climb from 32 of them to saddles, and drove the bonds from 20 other starts, and found 44 paths, repeats included. The choices were of these sorts: at an OH bonded to two Hf, with that group's own hydrogen; at an OH bonded to two Hf, with the proton of a neighbour, an OH bonded to two Hf; at an O atom bonded to two Hf, with the proton of a neighbour, an OH bonded to two Hf; at an OH bonded to two Hf, with that group's own hydrogen, from a start that also touches an OH bonded to two Hf; at an OH bonded to two Hf, with that group's own hydrogen, from a start that also touches an O atom bonded to two Hf. A second learned potential made 189 further searches for saddles and relaxed 200 poses of the adsorbed gas. The path that is given began as the second potential's proposal. 10 of the lowest paths were then tried in DFT. The record gives one that runs downhill from the gas if there is one, and otherwise the lowest, preferring those without side reactions. Each saddle has a negative curvature in DFT, and was followed down on both sides. A lower path, or another reaction altogether, may exist. Any barrier between the gas and the path's start wasn't searched for in DFT.", "zero_point_terms": "They are harmonic, from the vibrations of 18 atoms at and around the reacting bonds, with all the others held. Each is for r²SCAN+rVV10's own states, and needn't suit a method whose value is between others. None is given for a value whose free molecule isn't wholly among those atoms.", "warnings": "The optimiser's points go through the program's interface for dynamics, which can warn of a trajectory's energy whenever the search jumps to an unrelated structure. A real change of electronic state at a given structure shows against its single point, and is then listed as a doubt."}, "known_errors": ["This sort of step missed our check against measurements. Against 4 measured apparent activation energies, of silanes with silica's OH and of water with Al–CH₃, with zero-point terms added, r²SCAN+rVV10 was off by 0.27 eV on average (31% of their mean size), and too low in 2. On the same structures the error was 0.26 eV (30%) in HSE06-D3(BJ), 0.28 eV (33%) in rev-vdW-DF2, 0.48 eV (56%) in RPBE. Of 5 differences over 0.3 eV between those cases, r²SCAN+rVV10 had the right sign in 3, and was off by 0.45 eV (55%) on average. One reference was measured in supercritical CO₂, and one is our slope through two measured rates. No barrier of a metal precursor, or on a nitride, was checked. As a rough test of energies, one molecule's ligand exchanges in r²SCAN+rVV10 released this share of a whole cycle's measured heat, which includes the film's condensation: 72% for Al₂O₃.", "In 97 random steps of this kind, searched with one potential, a second search with twice the tries found a path more than 0.1 eV lower, or one with no barrier, in 16, where barriers averaged 0.9 eV. Three slower ones hadn't ended, and neither search can find a mechanism that wasn't among its routes.", "On our structures, mostly of non-metals, VASP's single points repeated 133 of r²SCAN+rVV10's barriers to 0.008 eV on average (1% of their mean size), and 159 reaction energies to 0.012 eV (1%). A finer k-mesh moved such values by under 0.01 eV on average (under 1%), and by 0.17 eV at most.", "Energies are electronic ones, extrapolated to no smearing, with no zero-point, thermal or entropy terms and no spin–orbit coupling. They hold for this slab and coverage, and the slab's size wasn't varied for this case."], "doubts": ["Some of these results are doubtful; see the notes after them."], "reacting_bonds": {"site_and_mechanism": "at an OH bonded to two Hf, with the proton of a neighbour, an OH bonded to two Hf", "bonds_to_form": ["H110–C132", "Mg121–O113"], "bonds_to_break": ["O103–H110"], "pairs_that_the_search_drew_together": ["H118–O103"], "bonds_free_to_break_or_stay": ["Mg121–C132", "Mg121–C133", "Mg121–C134", "Mg121–C135", "Mg121–C136", "O113–H118"]}, "outcome": "One saddle was found on the path. The path's largest rise is from the path's end to the products apart.", "values": [{"quantity": "barrier", "definition": "The energy of the saddle less that of the adsorbed complex. The path itself starts 0.03 eV above the latter, and no barrier between those two was calculated.", "eV": {"r²SCAN+rVV10": 0.32, "HSE06-D3(BJ)": 0.39, "rev-vdW-DF2": 0.25, "RPBE": 0.16, "ωB97M-V": 0.51, "r²SCAN+rVV10 on a finer k-mesh": 0.32, "r²SCAN+rVV10 in VASP": 0.32}, "agreement": "The slab's 4 methods with dispersion span 0.26 eV, or 81% of r²SCAN+rVV10's value.", "zero_point_term_to_add_eV": {"r²SCAN+rVV10": -0.12}}, {"quantity": "saddle's energy from the gas", "definition": "The energy of the saddle less that of the reactants apart. It's negative where the saddle lies below the gas's level.", "eV": {"r²SCAN+rVV10": -0.87, "HSE06-D3(BJ)": -1.01, "rev-vdW-DF2": -0.68, "RPBE": 0.9, "ωB97M-V": -0.74, "r²SCAN+rVV10 on a finer k-mesh": -0.87, "r²SCAN+rVV10 in VASP": -0.88}, "agreement": "The slab's 4 methods with dispersion agree on the sign, and span 0.33 eV, or 38% of r²SCAN+rVV10's value. RPBE, without dispersion, has the opposite sign to r²SCAN+rVV10."}, {"quantity": "reverse barrier", "definition": "The energy of the saddle less that of the path's end.", "eV": {"r²SCAN+rVV10": 0.7, "HSE06-D3(BJ)": 0.82, "rev-vdW-DF2": 0.78, "RPBE": 1.19, "ωB97M-V": 0.95, "r²SCAN+rVV10 on a finer k-mesh": 0.7, "r²SCAN+rVV10 in VASP": 0.69}, "agreement": "The slab's 4 methods with dispersion span 0.25 eV, or 36% of r²SCAN+rVV10's value.", "zero_point_term_to_add_eV": {"r²SCAN+rVV10": -0.12}}, {"quantity": "largest rise", "definition": "Each method's own largest rise from one state to a later one, between the reactants and the products, among the states that it calculated. In r²SCAN+rVV10 it's from the path's end to the products apart.", "eV": {"r²SCAN+rVV10": 0.53, "HSE06-D3(BJ)": 0.61, "rev-vdW-DF2": 0.42, "RPBE": 0.9, "ωB97M-V": 0.57, "r²SCAN+rVV10 on a finer k-mesh": 0.52, "r²SCAN+rVV10 in VASP": 0.53}, "agreement": "The slab's 4 methods with dispersion span 0.19 eV, or 36% of r²SCAN+rVV10's value.", "zero_point_term_to_add_eV": {"r²SCAN+rVV10": -0.02}}, {"quantity": "adsorption energy", "definition": "The energy of the adsorbed complex less that of the reactants apart. It's negative where the gas binds, before it reacts. In that state a ligand has slipped on its centre (Mg121–C132, Mg121–C133 and Mg121–C136 parted). Only places near the reacting sites were searched.", "eV": {"r²SCAN+rVV10": -1.19, "HSE06-D3(BJ)": -1.4, "rev-vdW-DF2": -0.92, "RPBE": 0.74, "ωB97M-V": -1.26, "r²SCAN+rVV10 on a finer k-mesh": -1.19, "r²SCAN+rVV10 in VASP": -1.2}, "agreement": "The slab's 4 methods with dispersion agree on the sign, and span 0.48 eV, or 40% of r²SCAN+rVV10's value. RPBE, without dispersion, has the opposite sign to r²SCAN+rVV10."}, {"quantity": "reaction energy", "definition": "The energy of the products apart less that of the reactants apart. It's negative where the step releases energy. The surface after was relaxed from this path's end, and may not be in its lowest form.", "eV": {"r²SCAN+rVV10": -1.04, "HSE06-D3(BJ)": -1.22, "rev-vdW-DF2": -1.04, "RPBE": -0.62, "ωB97M-V": -1.12, "r²SCAN+rVV10 on a finer k-mesh": -1.05, "r²SCAN+rVV10 in VASP": -1.04}, "agreement": "The slab's 4 methods with dispersion agree on the sign, and span 0.18 eV, or 17% of r²SCAN+rVV10's value. RPBE, without dispersion, has the same sign as r²SCAN+rVV10."}, {"quantity": "reaction energy to the lowest product found", "definition": "The same equation's energy, to the lowest product of a separate search over sites and conformers, which a learned potential proposed and DFT relaxed. No path to that product was calculated. This case's series take this value. Its route or site, before it relaxed: at an OH bonded to two Hf, with that group's own hydrogen, from a start that also touches an OH bonded to two Hf. In it O102 is bonded to Mg121, Hf94 and Hf97; O114 is bonded to H117, Mg121, Hf98 and Hf94; Mg121 is bonded to O107, O102, O114, C124, C123, C125, C122 and C126.", "eV": {"r²SCAN+rVV10": -1.85, "HSE06-D3(BJ)": -2.02, "rev-vdW-DF2": -1.78, "RPBE": -1.19, "ωB97M-V": -1.95, "r²SCAN+rVV10 on a finer k-mesh": -1.85, "r²SCAN+rVV10 in VASP": -1.86}, "agreement": "The slab's 4 methods with dispersion agree on the sign, and span 0.24 eV, or 13% of r²SCAN+rVV10's value. RPBE, without dispersion, has the same sign as r²SCAN+rVV10."}, {"quantity": "reaction energy before anything leaves", "definition": "The energy of the path's end less that of the reactants apart.", "eV": {"r²SCAN+rVV10": -1.57, "HSE06-D3(BJ)": -1.83, "rev-vdW-DF2": -1.45, "RPBE": -0.29, "ωB97M-V": -1.69, "r²SCAN+rVV10 on a finer k-mesh": -1.57, "r²SCAN+rVV10 in VASP": -1.57}, "agreement": "The slab's 4 methods with dispersion agree on the sign, and span 0.38 eV, or 24% of r²SCAN+rVV10's value. RPBE, without dispersion, has the same sign as r²SCAN+rVV10."}, {"quantity": "desorption energy of what leaves", "definition": "The energy of the products apart less that of the path's end. It includes the surface's relaxation afterwards, and no barrier to it was searched for.", "eV": {"r²SCAN+rVV10": 0.53, "HSE06-D3(BJ)": 0.61, "rev-vdW-DF2": 0.42, "RPBE": -0.33, "ωB97M-V": 0.57, "r²SCAN+rVV10 on a finer k-mesh": 0.52, "r²SCAN+rVV10 in VASP": 0.53}, "agreement": "The slab's 4 methods with dispersion agree on the sign, and span 0.19 eV, or 36% of r²SCAN+rVV10's value. RPBE, without dispersion, has the opposite sign to r²SCAN+rVV10.", "zero_point_term_to_add_eV": {"r²SCAN+rVV10": -0.02}}], "rate_constants": {"about": "log₁₀ of rates in s⁻¹ over one saddle at one site, by harmonic transition-state theory. Each takes its method's energies, and r²SCAN+rVV10's quantum vibrations of the atoms that the zero-point terms cover, with those under 50 cm⁻¹ raised to that. The spread is that of the methods with dispersion. It isn't the whole error, since tunnelling, other paths, anharmonic motion and the other atoms' entropy are left out. None is given where a barrier is too low for the theory, or from a molecule that the method binds by under 3kT. They haven't been checked against measurements, and aren't rates of growth or etching.", "tables": [{"of": "From the adsorbed complex over the saddle. The molecule can desorb instead, so this doesn't rank gases by how readily they react. Another stretch of the step rises by more than this barrier, so the whole step can be slower.", "rates": [{"celsius": 100, "log10_per_second": {"r²SCAN+rVV10": 9.7, "HSE06-D3(BJ)": 8.8, "rev-vdW-DF2": 10.8, "RPBE": null, "ωB97M-V": 7.2}, "spread_in_decades": 3.6}, {"celsius": 200, "log10_per_second": {"r²SCAN+rVV10": 10.3, "HSE06-D3(BJ)": 9.6, "rev-vdW-DF2": 11.1, "RPBE": null, "ωB97M-V": 8.3}, "spread_in_decades": 2.8}, {"celsius": 300, "log10_per_second": {"r²SCAN+rVV10": 10.7, "HSE06-D3(BJ)": 10.1, "rev-vdW-DF2": 11.4, "RPBE": null, "ωB97M-V": 9.0}, "spread_in_decades": 2.4}, {"celsius": 400, "log10_per_second": {"r²SCAN+rVV10": 11.0, "HSE06-D3(BJ)": 10.5, "rev-vdW-DF2": 11.5, "RPBE": null, "ωB97M-V": 9.5}, "spread_in_decades": 2.0}]}, {"of": "Backwards from the path's end over the saddle. The molecule can desorb instead, so this doesn't rank gases by how readily they react.", "rates": [{"celsius": 100, "log10_per_second": {"r²SCAN+rVV10": 3.6, "HSE06-D3(BJ)": 2.0, "rev-vdW-DF2": 2.6, "RPBE": null, "ωB97M-V": 0.3}, "spread_in_decades": 3.3}, {"celsius": 200, "log10_per_second": {"r²SCAN+rVV10": 5.3, "HSE06-D3(BJ)": 4.0, "rev-vdW-DF2": 4.4, "RPBE": null, "ωB97M-V": 2.6}, "spread_in_decades": 2.7}, {"celsius": 300, "log10_per_second": {"r²SCAN+rVV10": 6.4, "HSE06-D3(BJ)": 5.3, "rev-vdW-DF2": 5.7, "RPBE": null, "ωB97M-V": 4.2}, "spread_in_decades": 2.2}, {"celsius": 400, "log10_per_second": {"r²SCAN+rVV10": 7.1, "HSE06-D3(BJ)": 6.2, "rev-vdW-DF2": 6.5, "RPBE": null, "ωB97M-V": 5.3}, "spread_in_decades": 1.8}]}]}, "states": {"about": "All of these are r²SCAN+rVV10's, unless a key names another method. An atom's number is its place in the cell, and a bonded neighbour is any atom within about 1.3 times the sum of the covalent radii, which at a saddle can be a mere contact. Energies count from the surface before the step, with any arriving gas far away. An imaginary wavenumber is from DFT's curvature along a direction that the optimiser's model gave, so its size is a lower limit. Stiff vibrations are the harmonic ones above 1300 cm⁻¹, of the atoms around the reacting bonds alone. A slab's gap and edges are those of the whole thin slab at its k-points, surface states and underside included, so they aren't the material's own. Where a molecule has no bound empty level, its LUMO is a state of its box. The dipole is the whole cell's, and is positive where its positive end is on top.", "in_order": [{"state": "the surface before the step", "is": "a minimum", "lengths_Å": {"O103–H110": 0.98, "H118–O103": 3.39, "O113–H118": 0.96}, "stiff_vibrations_per_cm": [3484, 3848], "bonded_neighbours_Å": {"O103": "H110 0.98, Hf98 2.15, Hf93 2.18", "H110": "O103 0.98", "O113": "H118 0.96, Hf97 2.13, Hf93 2.20", "H118": "O113 0.96"}, "bader_charges_e": {"O103": -1.33, "H110": 0.62, "O113": -1.29, "H118": 0.6}, "gap_eV": {"r²SCAN+rVV10": 4.83, "HSE06-D3(BJ)": 5.98}, "band_edges_from_the_vacuum_eV": {"r²SCAN+rVV10": {"highest_filled": -7.1, "lowest_empty": -2.27}, "HSE06-D3(BJ)": {"highest_filled": -7.83, "lowest_empty": -1.85}}, "dipole_e_Å": -0.01}, {"state": "the arriving gas", "is": "a molecule of MgC₁₀H₁₀", "lengths_Å": {"Mg121–C132": 2.32, "Mg121–C133": 2.32, "Mg121–C134": 2.32, "Mg121–C135": 2.32, "Mg121–C136": 2.32}, "bonded_neighbours_Å": {"Mg121": "10 C at 2.32 to 2.32", "C132": "H137 1.08, C136 1.42, C133 1.42, Mg121 2.32", "C133": "H138 1.08, C134 1.42, C132 1.42, Mg121 2.32", "C134": "H139 1.08, C133 1.42, C135 1.42, Mg121 2.32", "C135": "H140 1.08, C136 1.42, C134 1.42, Mg121 2.32", "C136": "H141 1.08, C132 1.42, C135 1.42, Mg121 2.32"}, "bader_charges_e": {"Mg121": 1.71, "C132": -0.2, "C133": -0.2, "C134": -0.2, "C135": -0.2, "C136": -0.2}, "homo_lumo_gap_eV": {"r²SCAN+rVV10": 5.27, "HSE06-D3(BJ)": 5.42}}, {"state": "the adsorbed complex", "is": "a minimum off the path, the lowest that was found with the gas whole, which may lie at another site", "energy_eV": -1.19, "lengths_Å": {"Mg121–C132": 3.54, "Mg121–C133": 3.06, "Mg121–C134": 2.28, "Mg121–C135": 2.42, "Mg121–C136": 3.21, "Mg121–O106": 2.02, "Mg121–Hf99": 3.04}, "bonded_neighbours_Å": {"Hf99": "O106 2.00, O90 2.03, O88 2.06, O101 2.11, O81 2.18, O115 2.20", "O106": "Hf99 2.00, Hf94 2.04, Mg121 2.02", "Mg121": "O106 2.02, O115 2.19, C134 2.28, C123 2.38, C135 2.42, C122 2.45, C124 2.47, C125 2.55, C126 2.56", "C132": "H137 1.08, C133 1.41, C136 1.41", "C133": "H138 1.08, C134 1.41, C132 1.41", "C134": "H139 1.08, C133 1.41, C135 1.43, Mg121 2.28", "C135": "H140 1.08, C136 1.40, C134 1.43, Mg121 2.42", "C136": "H141 1.08, C135 1.40, C132 1.41"}, "bader_charges_e": {"Hf99": 2.68, "O106": -1.38, "Mg121": 1.73, "C132": -0.19, "C133": -0.12, "C134": -0.28, "C135": -0.2, "C136": -0.08, "sum over the atoms from the gas": 0.16}, "gap_eV": {"r²SCAN+rVV10": 2.88, "HSE06-D3(BJ)": 3.65}, "dipole_e_Å": -0.22, "other_bonds_since_the_reactants": "O106–Mg121 and O115–Mg121 formed"}, {"state": "the path's start", "is": "a minimum", "energy_eV": -1.16, "lengths_Å": {"H110–C132": 1.93, "Mg121–O113": 2.07, "O103–H110": 1.0, "H118–O103": 2.43, "Mg121–C132": 4.07, "Mg121–C133": 3.48, "Mg121–C134": 2.45, "Mg121–C135": 2.62, "Mg121–C136": 3.64, "O113–H118": 0.98}, "other_bonds_since_the_reactants": "O105–Mg121 formed"}, {"state": "the saddle", "is": "a saddle", "energy_eV": -0.87, "lengths_Å": {"H110–C132": 1.38, "Mg121–O113": 2.03, "O103–H110": 1.27, "H118–O103": 2.41, "Mg121–C132": 3.97, "Mg121–C133": 3.46, "Mg121–C134": 2.62, "Mg121–C135": 2.81, "Mg121–C136": 3.65, "O113–H118": 0.98}, "angles_deg": {"O103–H110–C132": 170, "Mg121–C132–H110": 66, "C132–Mg121–O113": 62, "C133–Mg121–O113": 81, "C134–Mg121–O113": 95, "C135–Mg121–O113": 78, "C136–Mg121–O113": 60, "H118–O113–Mg121": 104}, "imaginary_wavenumber_per_cm": 1045, "bonded_neighbours_Å": {"O103": "Hf93 2.02, Hf98 2.09", "H110": "C132 1.38", "O113": "H118 0.98, Mg121 2.03, Hf97 2.20, Hf93 2.39", "H118": "O113 0.98", "Mg121": "O105 2.01, O113 2.03, C122 2.40, C125 2.41, C126 2.41, C124 2.41, C123 2.42, C134 2.62", "C132": "H137 1.09, H110 1.38, C133 1.44, C136 1.44", "C133": "H138 1.08, C134 1.38, C132 1.44", "C134": "H139 1.08, C133 1.38, C135 1.44, Mg121 2.62", "C135": "H140 1.08, C136 1.38, C134 1.44", "C136": "H141 1.08, C135 1.38, C132 1.44"}, "bader_charges_e": {"O103": -1.29, "H110": 0.42, "O113": -1.38, "H118": 0.6, "Mg121": 1.74, "C132": -0.21, "C133": -0.08, "C134": -0.2, "C135": -0.12, "C136": -0.08}, "gap_eV": {"r²SCAN+rVV10": 3.21, "HSE06-D3(BJ)": 4.01}, "dipole_e_Å": -0.16, "other_bonds_since_the_reactants": "O105–Mg121 formed"}, {"state": "the path's end", "is": "a minimum", "energy_eV": -1.57, "lengths_Å": {"H110–C132": 1.1, "Mg121–O113": 1.95, "O103–H110": 3.37, "H118–O103": 2.24, "Mg121–C132": 5.62, "Mg121–C133": 5.25, "Mg121–C134": 4.34, "Mg121–C135": 4.07, "Mg121–C136": 4.88, "O113–H118": 0.97}, "bonded_neighbours_Å": {"O103": "Hf93 1.95, Hf98 2.02", "H110": "C132 1.10", "O113": "H118 0.97, Mg121 1.95, Hf97 2.19, Hf93 2.44", "H118": "O113 0.97", "Mg121": "O113 1.95, O105 1.95, C122 2.31, C126 2.31, C123 2.33, C125 2.34, C124 2.34", "C132": "H137 1.10, H110 1.10, C136 1.49, C133 1.50", "C133": "H138 1.08, C134 1.35, C132 1.50", "C134": "H139 1.08, C133 1.35, C135 1.46", "C135": "H140 1.08, C136 1.35, C134 1.46", "C136": "H141 1.08, C135 1.35, C132 1.49"}, "bader_charges_e": {"O103": -1.31, "H110": 0.01, "O113": -1.4, "H118": 0.63, "Mg121": 1.73, "C132": 0.01, "C133": -0.06, "C134": -0.05, "C135": -0.05, "C136": -0.03}, "gap_eV": {"r²SCAN+rVV10": 3.61, "HSE06-D3(BJ)": 4.46}, "dipole_e_Å": 0.02, "other_bonds_since_the_reactants": "O105–Mg121 formed"}, {"state": "the surface after the step", "is": "a minimum", "lengths_Å": {"Mg121–O113": 1.95, "H118–O103": 2.16, "O113–H118": 0.97}, "stiff_vibrations_per_cm": [3702], "bonded_neighbours_Å": {"O103": "Hf93 1.96, Hf98 2.02", "O113": "H118 0.97, Mg121 1.95, Hf97 2.19, Hf93 2.44", "H118": "O113 0.97", "Mg121": "O113 1.95, O105 1.95, C122 2.31, C126 2.31, C123 2.33, C125 2.34, C124 2.34"}, "bader_charges_e": {"O103": -1.32, "O113": -1.4, "H118": 0.62, "Mg121": 1.73}, "gap_eV": {"r²SCAN+rVV10": 3.71, "HSE06-D3(BJ)": 4.55}, "band_edges_from_the_vacuum_eV": {"r²SCAN+rVV10": {"highest_filled": -5.94, "lowest_empty": -2.23}, "HSE06-D3(BJ)": {"highest_filled": -6.38, "lowest_empty": -1.83}}, "dipole_e_Å": 0.0, "other_bonds_since_the_reactants": "O105–Mg121 formed"}, {"state": "the leaving gas", "is": "a molecule of C₅H₆", "lengths_Å": {"H110–C132": 1.1}, "bonded_neighbours_Å": {"H110": "C132 1.10", "C132": "H137 1.10, H110 1.10, C136 1.50, C133 1.50", "C133": "H138 1.08, C134 1.35, C132 1.50", "C134": "H139 1.08, C133 1.35, C135 1.46", "C135": "H140 1.08, C136 1.35, C134 1.46", "C136": "H141 1.08, C135 1.35, C132 1.50"}, "bader_charges_e": {"H110": 0.03, "C132": 0.02, "C133": -0.05, "C134": -0.04, "C135": -0.04, "C136": -0.05}, "homo_lumo_gap_eV": {"r²SCAN+rVV10": 4.15, "HSE06-D3(BJ)": 5.0}}]}, "structures": {"about": "Positions in Å of the reacting groups and the atoms that hold them, with the vacuum along +z. The slab is periodic in its plane, so two bonded atoms may be printed a cell apart. The minima and saddles are r²SCAN+rVV10's.", "the path's start": "Hf93 6.71 7.99 15.53; Hf97 8.85 10.62 15.79; Hf98 3.72 10.59 15.78; O103 5.46 9.48 16.31; O105 7.51 6.63 16.81; H110 5.45 9.51 17.31; O113 7.94 9.16 17.16; H118 7.42 9.76 17.73; Mg121 8.12 7.59 18.50; C122 9.93 7.86 20.06; C123 10.49 7.20 18.95; C124 9.86 5.92 18.85; C125 8.93 5.81 19.91; C126 8.99 7.00 20.67; H127 10.21 8.84 20.41; H128 11.30 7.55 18.34; H129 10.19 5.10 18.24; H130 8.31 4.95 20.13; H131 8.40 7.22 21.54; C132 4.82 9.89 19.09; C133 4.85 8.49 19.26; C134 6.11 8.14 19.80; C135 6.85 9.34 19.98; C136 6.07 10.41 19.52; H137 3.96 10.48 18.81; H138 4.02 7.80 19.15; H139 6.34 7.17 20.24; H140 7.81 9.44 20.46; H141 6.35 11.45 19.52", "the saddle": "Hf93 6.66 8.05 15.56; Hf97 8.85 10.62 15.80; Hf98 3.77 10.56 15.77; O103 5.46 9.48 16.34; O105 7.53 6.67 16.82; H110 5.34 9.65 17.59; O113 7.97 9.19 17.21; H118 7.41 9.82 17.72; Mg121 8.22 7.61 18.46; C122 9.98 7.94 20.05; C123 10.55 7.23 18.96; C124 9.93 5.96 18.90; C125 8.98 5.88 19.95; C126 9.03 7.09 20.67; H127 10.27 8.93 20.37; H128 11.37 7.57 18.35; H129 10.23 5.12 18.28; H130 8.36 5.03 20.18; H131 8.44 7.34 21.54; C132 4.98 9.86 18.91; C133 4.97 8.47 19.29; C134 6.15 8.19 19.96; C135 6.87 9.43 20.12; C136 6.16 10.43 19.51; H137 4.06 10.42 18.76; H138 4.18 7.75 19.10; H139 6.39 7.24 20.41; H140 7.81 9.55 20.64; H141 6.44 11.47 19.44", "the path's end": "Hf93 6.61 8.09 15.55; Hf97 8.84 10.65 15.79; Hf98 3.82 10.53 15.82; O103 5.46 9.47 16.31; O105 7.61 6.72 16.77; H110 5.21 12.35 18.05; O113 7.91 9.30 17.24; H118 7.23 9.88 17.62; Mg121 8.51 7.71 18.19; C122 9.71 8.27 20.09; C123 10.56 7.48 19.29; C124 9.98 6.18 19.19; C125 8.78 6.18 19.94; C126 8.60 7.47 20.49; H127 9.87 9.31 20.36; H128 11.49 7.80 18.84; H129 10.43 5.33 18.70; H130 8.12 5.33 20.06; H131 7.79 7.77 21.14; C132 5.14 12.11 19.12; C133 4.43 10.81 19.36; C134 5.28 9.97 20.00; C135 6.55 10.65 20.21; C136 6.49 11.89 19.71; H137 4.61 12.95 19.58; H138 3.41 10.61 19.06; H139 5.05 8.97 20.32; H140 7.41 10.21 20.71; H141 7.28 12.64 19.70"}, "notes_on_the_results": {"doubts": ["The path starts where Mg121–C132, Mg121–C133 and Mg121–C136 parted already. No path up to there was converged, so a higher saddle may come first.", "This path's product lies 0.8 eV above the lowest that was found in r²SCAN+rVV10, so the rise to it is this path's alone, and the step's may be far lower."]}, "run_times": ["search for the step's paths with the learned potential PET-MAD and D3(BJ) (141 atoms): 6,205 s on 16 vCPUs (AMD EPYC).", "first guesses at the step's saddles with the learned potential PET-MAD and D3(BJ) (141 atoms): 583 s on 16 vCPUs (AMD EPYC).", "searches for saddles and their ends with a learned potential, and not DFT, 3 runs (141 atoms): 47 to 357 s each on one shared H100.", "relaxations with a learned potential, and not DFT, 2 runs (130 to 141 atoms): 41 to 64 s each on one shared H100.", "checks of the proposed structures with the learned potential PET-MAD and D3(BJ), 2 runs (141 atoms): 85 to 403 s each on 8 vCPUs (AMD EPYC).", "r²SCAN+rVV10 relaxation in our DFT code, with the learned potential PET-MAD choosing the steps, 9 runs (120 to 141 atoms): 52 to 359 s each on 16 vCPUs (AMD EPYC, Intel Xeon).", "r²SCAN+rVV10 single point in our DFT code, with a search for lower electronic states, 14 runs (120 to 141 atoms): 96 to 607 s each on 16 vCPUs (AMD EPYC, Intel Xeon).", "r²SCAN+rVV10 relaxation of a molecule in our DFT code, with the learned potential PET-MAD choosing the steps, 3 runs (11 to 21 atoms): 18 to 31 s each on 8 vCPUs (AMD EPYC).", "r²SCAN+rVV10 single point of a molecule in our DFT code, with a search for lower electronic states, 5 runs (11 to 21 atoms): 28 to 142 s each on 8 vCPUs (AMD EPYC, Intel Xeon).", "r²SCAN+rVV10 search for saddles and their ends in our DFT code, with the learned potential PET-MAD choosing the steps, 3 runs (141 atoms): 1,938 to 9,242 s each on 16 vCPUs (AMD EPYC, Intel Xeon).", "search for the lowest product with the learned potential PET-MAD and D3(BJ) (141 atoms): 518 s on 16 vCPUs (Intel Xeon).", "rev-vdW-DF2 single point in our DFT code, with a search for lower electronic states, 2 runs (120 to 130 atoms): 54 to 68 s each on 16 vCPUs (AMD EPYC).", "RPBE single point in our DFT code, with a search for lower electronic states, 2 runs (120 to 130 atoms): 47 to 52 s each on 16 vCPUs (AMD EPYC).", "HSE06-D3(BJ) single point in our DFT code, with a search for lower electronic states (130 atoms): 21 s on one H100.", "ωB97M-V single point in our DFT code, with a search for lower electronic states (130 atoms): 41 s on one H100.", "rev-vdW-DF2 single point of a molecule in our DFT code, with a search for lower electronic states, 2 runs (11 to 21 atoms): 24 to 58 s each on 8 vCPUs (AMD EPYC, Intel Xeon).", "RPBE single point of a molecule in our DFT code, with a search for lower electronic states, 2 runs (11 to 21 atoms): 14 to 37 s each on 8 vCPUs (AMD EPYC, Intel Xeon).", "HSE06-D3(BJ) single point of a molecule in our DFT code, with a search for lower electronic states (21 atoms): 9 s on one H200.", "ωB97M-V single point of a molecule in our DFT code, with a search for lower electronic states (21 atoms): 16 s on one H200.", "HSE06-D3(BJ) single point of a molecule in our DFT code, with a search for lower electronic states (11 atoms): 31 s on 8 vCPUs (AMD EPYC).", "ωB97M-V single point of a molecule in our DFT code, with a search for lower electronic states (11 atoms): 99 s on 8 vCPUs (AMD EPYC).", "HSE06-D3(BJ) single point in our DFT code, with a search for lower electronic states (120 atoms): 22 s on one H200.", "ωB97M-V single point in our DFT code, with a search for lower electronic states (120 atoms): 52 s on one H200.", "rev-vdW-DF2 single points on 4 structures in our DFT code, with a search for lower electronic states (141 atoms): 285 s on 16 vCPUs (AMD EPYC).", "RPBE single points on 4 structures in our DFT code, with a search for lower electronic states (141 atoms): 279 s on 16 vCPUs (AMD EPYC).", "HSE06-D3(BJ) single points on 4 structures in our DFT code, with a search for lower electronic states (141 atoms): 94 s on one H100.", "ωB97M-V single points on 4 structures in our DFT code, with a search for lower electronic states (141 atoms): 173 s on one H100.", "r²SCAN+rVV10 single points on 4 structures in our DFT code, with a search for lower electronic states (141 atoms): 3,773 s on 16 vCPUs (Intel Xeon).", "r²SCAN+rVV10 force constants by finite differences in our DFT code, 5 runs (120 to 141 atoms): 403 to 2,205 s each on 16 vCPUs (AMD EPYC, Intel Xeon).", "r²SCAN+rVV10 force constants by finite differences in our DFT code, 2 runs (11 to 21 atoms): 265 to 346 s each on 8 vCPUs (AMD EPYC)."]}